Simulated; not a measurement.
{"formula": "Sc2Te3", "space_group": "C2/c", "property": "a calculation that gave no result", "of": {"calculation": "an absorption spectrum with spin–orbit coupling", "settings": {"gap": "HSE06", "wavelength": 589, "thickness": 500}}, "method": {"name": "an absorption spectrum with spin–orbit coupling, for the crystal as relaxed in r²SCAN+rVV10", "program": "dft"}, "notes": ["The remaining notes are on the crystal's structure and ground state.", "With spin–orbit coupling a gap in r²SCAN+rVV10 is usually too narrow, so it needn't be nearer the real one than the gap without."], "caution": "The crystal's structure or ground state is in some doubt; see the notes after the results.", "structure": {"cell": {"a": 7.188, "b": 12.359, "c": 7.095, "beta": 109.49}, "sites": [["Sc", "4e", 0, 0.25, 0.25], ["Sc", "4e", 0, 0.5861, 0.25], ["Te", "4c", 0.25, 0.25, 0], ["Te", "8f", 0.2468, 0.4162, 0.5005]], "relaxed_in": "r²SCAN+rVV10", "starting_structure": "a calculated one from the Alexandria database"}, "ground_state": {"method": "r²SCAN+rVV10", "program": "dft", "energy_above_hull_meV_per_atom": 40, "magnetic_order": "none"}, "notes_on_the_results": {"notes": ["With spin–orbit coupling r²SCAN's bands have no gap, against 0.19 eV without it, and a metal's spectrum with the coupling hasn't been set up here.", "The remaining notes are on the crystal's structure and ground state.", "The crystal lies 40 meV per atom above another structure of this formula, a measured one (COD 9008008) in space group Fddd.", "In r²SCAN+rVV10, a gap as narrow as this crystal's is often half the real one, or less."]}, "run_times": {"this_calculation": ["r²SCAN single point, 2 runs (10 atoms): 8 s (36 k-points) and 15 s (135 k-points) on 4 vCPUs (AMD EPYC).", "r²SCAN single point with band energies (10 atoms, 100 k-points, bands at 151 k-points): 13 s on 16 vCPUs (AMD EPYC).", "r²SCAN single point with band energies (10 atoms, 100 k-points, bands at 10 k-points): 14 s on 4 vCPUs (AMD EPYC).", "r²SCAN+SOC single point with band energies (10 atoms, 60 k-points, with a search for the band edges over many further k-points): 19 s on 16 vCPUs (AMD EPYC).", "Together these used 11 vCPU-minutes."]}}